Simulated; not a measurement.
{"formula": "BaAl2S4", "space_group": "Cccm", "property": "effective masses", "method": {"name": "r²SCAN+rVV10 without spin–orbit coupling or phonons, as the bare bands' conductivity masses, averaged over each edge's carriers at 300 K", "program": "The DFT code and BoltzTraP2 26.3.1", "known_error": "In our tests against HSE06 with spin–orbit coupling, r²SCAN's mean masses were 8% off for the electrons of 12 semiconductors and 13% off for the holes of nine, which were mostly too light."}, "notes": ["A carrier's mass is the harmonic mean over directions.", "The distance to the next band is the least at one k-point, among the states within 0.1 eV of the edge.", "The remaining notes are on the crystal's structure and ground state.", "The gap in r²SCAN+rVV10 is typically 20 to 30% too narrow, by our tests."], "structure": {"cell": {"a": 5.913, "b": 10.923, "c": 10.963}, "sites": [["Ba", "4a", 0, 0, 0.25], ["Al", "8l", 0.0007, 0.2582, 0], ["S", "8k", 0.25, 0.25, 0.1562], ["S", "8l", 0.238, 0.9061, 0]], "relaxed_in": "r²SCAN+rVV10", "starting_structure": "a calculated one from the Alexandria database"}, "values": {"electron_mass_mₑ": 0.67, "electron_masses_by_direction_mₑ": {"along a": 0.48, "along b": 0.57, "along c": 1.5}, "electron_density_of_states_mass_mₑ": 0.75, "effective_density_of_conduction_states_at_300_K_per_cm3": 1.6e+19, "conduction_bottom_at": "Γ", "distance_to_the_next_conduction_band_eV": 0.33, "hole_mass_mₑ": 1.4, "hole_masses_by_direction_mₑ": {"along b": 0.95, "along a": 1.7, "along c": 1.9}, "hole_density_of_states_mass_mₑ": 2.7, "effective_density_of_valence_states_at_300_K_per_cm3": 1.1e+20, "valence_top_at": "Γ", "distance_to_the_next_valence_band_eV": 0.0}, "ground_state": {"method": "r²SCAN+rVV10", "program": "dft", "energy_above_hull_meV_per_atom": 0, "magnetic_order": "none"}, "run_times": {"this_property": ["r²SCAN+rVV10 single point with band energies, 6 runs (14 atoms, 32 k-points): from 6 s (bands at 40 k-points) to 15 s (bands at 174 k-points) on 16 vCPUs (AMD EPYC), summing to 62 s.", "r²SCAN+rVV10 single point with band energies (14 atoms, 32 k-points, bands at 1 k-point): 9 s on 4 vCPUs (AMD EPYC).", "BoltzTraP2, band interpolation and Boltzmann transport (14 atoms, 8 bands, 534 irreducible k-points): 20 s on 4 vCPUs (Intel Xeon).", "Together these used 18 vCPU-minutes."]}}